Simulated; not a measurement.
{"material": "amorphous SiO₂/largely crystalline HfO₂ with an oxide layer of 75% Sn and 25% Ti", "family": "dipole layers between amorphous silica and largely crystalline hafnia", "design": {"dopant": "Ti", "codopant": "Sn", "share": 75}, "added_cations_1e14_per_cm2": {"Sn": 5.44, "Ti": 1.81}, "method": "Learned potentials made this structure. NEP89 quenched the two films, and PET-MAD relaxed them, and then, with every mass set to 25 u, melted the middle of the stack at 5000 K, held it at 3200 K for 4.5 ps, cooled it to 1400 K in 9 ps and then to 100 K, and relaxed it. r²SCAN at 500 eV (PAW, Γ point, dipole correction) then relaxed it for up to 12 steps, towards 0.12 eV/Å. Atoms tagged 0 stayed where the potentials put them, and those tagged 2 moved as one body. The undoped stacks' and crystalline oxides' values were calculated beforehand in the DFT code, with the same PAW files. A threshold shift is the vacuum step of a blank, which is the same stack with a layer of HfO₂, less this stack's.", "check_against_measurements": "This method missed its check: for six elements, differences between mean shifts were 0.32 V off, where 0.25 was allowed and predicting no change gives 0.44. That supports a large change's direction, and not its size. The other quantities are unchecked. No measured shift was compared for Sn. Measured with Ti alone, in other stacks: about +0.25 V for 1 nm of its oxide (Maeng et al., Applied Physics Letters 96, 082905, 2010).", "limits": "There is no silicon channel, gate metal or fixed charge, and the layer was put at the interface by hand. The potentials have no explicit long-range electrostatics. PET-MAD's energies favour large dipoles more than r²SCAN's do, so it probably exaggerates differences between layers. The slab's free faces can set its gap. The melt's height is fixed by an assumed volume for each oxide, which the added thickness mostly repeats.", "note": "This is one small glass. Its step scatters from glass to glass by 0.6 to 1.2 V, depending on the layer, so only the mean of many is a prediction. A state's shares are as the DFT code divides it among the atoms, and another division would give other shares.", "zero_of_the_shifts": "The blank only adds HfO₂ to HfO₂, which should shift nothing, yet its vacuum step lies 0.26 ± 0.05 V from that of the stack with no layer, for an unknown cause. So the zero of these shifts is unsure by about that much, and those from the blank were mostly more negative than the measured ones. This layer's mean shift is negative from the blank and positive from the stack with no layer, so the calculation doesn't show which way it moves a threshold.", "threshold_shift_of_all_cells_V": {"mean": -0.177, "standard_error": 0.064, "cells": 120, "mean_from_the_stack_with_no_layer": 0.059}, "r2SCAN": {"vacuum_step_hafnia_less_silica_eV": -2.161, "slab_gap_eV": 2.649, "highest_filled_state_shares": {"O": 0.95, "Si": 0.01, "Hf": 0.03, "Sn": 0.01, "Ti": 0.0}, "lowest_empty_state_shares": {"O": 0.53, "Si": 0.03, "Hf": 0.03, "Sn": 0.41, "Ti": 0.01}, "threshold_shift_V": 0.217, "largest_force_left_eV_per_angstrom": 0.058, "dopants": {"Sn": {"effective_coordination_number": 4.61, "oxygen_bond_angstrom": 2.011, "share_of_its_oxygens_on_Si": 0.52, "share_of_its_oxygens_on_Hf": 0.4}, "Ti": {"effective_coordination_number": 4.96, "oxygen_bond_angstrom": 1.914, "share_of_its_oxygens_on_Si": 0.1, "share_of_its_oxygens_on_Hf": 0.8}}, "Si_O_Si_bridges": 39, "oxygens_on_one_Si": 18, "O_O_bonds": 0}, "structure_from_the_learned_potentials": {"cell_angstrom": [10.5, 10.5, 29.0], "elements": "O O O O O Si Si O Si Si Si Si O O O O O O Si O O O Si O Si Si O Si Si O O O O O O Si O O O O Si O O O O Si Si Si O O O Si Si Si O O O O O O O Si O O O Si O O Si Si O O Hf Hf O Hf Hf O Hf O O O O O Hf O O O O Hf O O Hf Hf Hf Hf Hf O Hf O O Hf Hf O O O O O O O O Hf O O Hf O Hf O O O O O Hf O O Hf O O O O O Hf O O O O Hf O Hf O O O Hf O O O O O Sn Sn Sn O O Ti Sn O Ti O O Sn O O Sn O O O O O", "tags": "111000101010110100111100010011000101110011101011010100111101110001110000212121122211121111122121111122212111222222222221211111122122211121121222111111111111111111111111", "positions_angstrom": [[7.51, 2.498, 11.706], [9.405, 6.763, 10.129], [1.469, 7.679, 9.914], [3.056, 2.138, 5.156], [9.836, 2.84, 7.449], [6.588, 8.017, 8.406], [7.986, 7.009, 10.898], [6.633, 6.939, 7.202], [2.878, 8.194, 9.269], [5.746, 5.693, 6.714], [6.214, 5.306, 12.499], [9.728, 3.36, 5.895], [9.463, 9.812, 10.24], [5.111, 1.324, 11.802], [7.892, 8.933, 8.251], [10.204, 1.463, 12.091], [4.562, 0.267, 6.324], [6.863, 2.815, 7.389], [3.544, 7.891, 16.547], [2.117, 0.98, 11.446], [5.371, 4.017, 11.956], [6.742, 7.392, 9.887], [1.737, 2.535, 5.99], [1.404, 1.349, 7.066], [3.181, 6.99, 6.569], [0.173, 7.036, 9.152], [0.522, 5.616, 8.398], [4.098, 9.515, 7.19], [2.148, 6.747, 13.984], [5.868, 0.699, 14.217], [2.936, 9.624, 8.342], [5.341, 8.984, 8.08], [10.031, 4.957, 6.02], [1.146, 3.534, 11.486], [1.696, 6.51, 6.168], [0.932, 1.975, 11.034], [3.912, 8.132, 10.516], [2.895, 7.697, 12.914], [3.284, 7.019, 8.204], [5.412, 4.876, 8.075], [4.915, 0.247, 12.981], [0.525, 1.856, 9.516], [5.206, 6.594, 12.435], [1.871, 3.975, 6.759], [1.953, 5.268, 13.334], [6.883, 3.196, 5.794], [1.244, 3.809, 13.098], [1.004, 1.124, 16.34], [3.531, 8.483, 6.068], [1.942, 2.513, 13.788], [0.426, 2.668, 5.034], [4.278, 7.868, 12.067], [5.512, 3.273, 8.189], [0.095, 1.511, 8.022], [7.492, 5.61, 11.536], [0.719, 7.271, 14.57], [10.305, 8.28, 8.159], [8.17, 8.105, 12.079], [6.562, 4.777, 5.665], [5.057, 9.226, 12.518], [3.16, 6.8, 15.317], [9.309, 9.469, 8.682], [9.449, 0.382, 7.924], [4.343, 6.039, 5.989], [8.344, 2.953, 5.187], [5.942, 2.644, 11.297], [5.654, 2.746, 9.704], [4.079, 9.304, 18.523], [0.892, 5.282, 6.86], [4.426, 1.811, 5.947], [4.299, 2.592, 7.37], [5.72, 2.302, 5.099], [7.391, 1.8, 23.536], [9.033, 5.406, 18.344], [2.138, 0.657, 23.955], [0.36, 8.005, 19.868], [3.89, 1.807, 23.535], [7.146, 1.112, 19.103], [9.053, 0.153, 18.562], [2.135, 5.91, 23.963], [0.388, 3.06, 21.956], [9.138, 8.35, 23.904], [7.614, 6.801, 17.985], [7.615, 8.87, 15.339], [3.779, 3.11, 19.844], [5.643, 0.656, 23.958], [5.825, 9.544, 20.342], [2.164, 4.458, 15.883], [0.62, 0.634, 17.853], [7.489, 2.972, 19.788], [0.146, 6.376, 17.207], [0.386, 5.585, 22.148], [3.886, 7.06, 23.533], [2.554, 0.22, 18.657], [9.139, 9.718, 22.426], [3.922, 4.988, 16.55], [7.34, 7.929, 19.832], [5.688, 3.765, 20.313], [7.058, 4.183, 15.763], [9.441, 1.771, 19.68], [9.136, 5.908, 23.966], [0.387, 1.803, 23.536], [5.639, 9.721, 22.43], [7.532, 3.943, 18.035], [5.638, 5.912, 23.962], [1.929, 9.552, 20.171], [5.86, 0.583, 16.73], [2.129, 4.242, 20.388], [7.39, 0.335, 22.138], [5.637, 3.098, 23.91], [9.139, 3.095, 23.918], [2.137, 9.724, 22.426], [2.135, 8.351, 23.899], [0.387, 8.311, 21.946], [7.389, 7.057, 23.535], [0.387, 0.338, 22.14], [9.138, 4.467, 22.443], [7.397, 3.058, 21.957], [5.634, 8.353, 23.905], [5.021, 3.333, 15.752], [3.889, 8.312, 21.946], [0.653, 9.387, 12.777], [0.473, 3.097, 19.841], [3.858, 4.066, 18.19], [10.141, 8.841, 18.02], [4.491, 1.427, 15.645], [2.012, 6.974, 19.845], [7.393, 8.307, 21.948], [3.887, 5.584, 22.15], [4.879, 8.617, 16.041], [3.891, 0.338, 22.142], [5.638, 4.472, 22.44], [2.14, 3.098, 23.91], [6.84, 4.92, 13.925], [9.096, 4.265, 20.24], [9.081, 9.438, 20.257], [0.386, 7.059, 23.532], [0.117, 4.028, 18.12], [3.856, 7.734, 19.802], [9.137, 0.652, 23.956], [7.076, 9.174, 18.168], [7.39, 5.584, 22.149], [2.135, 4.471, 22.439], [3.89, 3.06, 21.953], [10.193, 3.908, 13.721], [9.209, 6.828, 19.891], [5.636, 6.916, 19.983], [2.674, 1.225, 16.613], [1.604, 0.515, 13.343], [8.768, 2.416, 13.236], [0.427, 8.147, 16.326], [7.755, 2.461, 14.944], [8.635, 0.512, 16.649], [7.51, 0.201, 15.329], [6.584, 7.724, 16.572], [3.806, 6.809, 17.736], [5.727, 10.483, 18.72], [2.241, 8.814, 16.843], [5.846, 5.855, 16.186], [0.257, 4.358, 16.088], [4.356, 1.284, 18.995], [8.492, 0.345, 13.606], [9.345, 9.681, 12.18], [8.873, 4.966, 16.125], [2.049, 1.826, 19.737], [0.158, 2.382, 15.902], [0.816, 10.44, 15.227], [3.544, 0.38, 13.923]]}, "structure_after_r2SCAN": {"cell_angstrom": [10.5, 10.5, 29.0], "elements": "O O O O O Si Si O Si Si Si Si O O O O O O Si O O O Si O Si Si O Si Si O O O O O O Si O O O O Si O O O O Si Si Si O O O Si Si Si O O O O O O O Si O O O Si O O Si Si O O Hf Hf O Hf Hf O Hf O O O O O Hf O O O O Hf O O Hf Hf Hf Hf Hf O Hf O O Hf Hf O O O O O O O O Hf O O Hf O Hf O O O O O Hf O O Hf O O O O O Hf O O O O Hf O Hf O O O Hf O O O O O Sn Sn Sn O O Ti Sn O Ti O O Sn O O Sn O O O O O", "tags": "111000101010110100111100010011000101110011101011010100111101110001110000212121122211121111122121111122212111222222222221211111122122211121121222111111111111111111111111", "positions_angstrom": [[7.454, 2.474, 11.708], [9.394, 6.751, 10.12], [1.455, 7.68, 9.904], [3.056, 2.138, 5.156], [9.836, 2.84, 7.449], [6.588, 8.017, 8.406], [7.97, 6.978, 10.882], [6.633, 6.939, 7.202], [2.865, 8.193, 9.262], [5.746, 5.693, 6.714], [6.183, 5.287, 12.468], [9.728, 3.36, 5.895], [9.484, 9.792, 10.227], [5.046, 1.319, 11.805], [7.892, 8.933, 8.251], [10.148, 1.443, 12.075], [4.562, 0.267, 6.324], [6.863, 2.815, 7.389], [3.458, 7.851, 16.522], [2.067, 0.941, 11.456], [5.322, 4.005, 11.941], [6.731, 7.386, 9.883], [1.737, 2.535, 5.99], [1.404, 1.349, 7.066], [3.181, 6.99, 6.569], [0.163, 7.033, 9.142], [0.522, 5.616, 8.398], [4.098, 9.515, 7.19], [2.076, 6.718, 13.956], [5.789, 0.683, 14.211], [2.936, 9.624, 8.342], [5.341, 8.984, 8.08], [10.031, 4.957, 6.02], [1.112, 3.501, 11.485], [1.696, 6.51, 6.168], [0.895, 1.949, 11.034], [3.895, 8.116, 10.509], [2.849, 7.654, 12.893], [3.284, 7.019, 8.204], [5.412, 4.876, 8.075], [4.837, 0.234, 12.969], [0.523, 1.847, 9.512], [5.187, 6.583, 12.421], [1.871, 3.975, 6.759], [1.882, 5.234, 13.328], [6.883, 3.196, 5.794], [1.172, 3.779, 13.092], [0.9, 1.086, 16.324], [3.531, 8.483, 6.068], [1.858, 2.483, 13.798], [0.426, 2.668, 5.034], [4.239, 7.843, 12.059], [5.512, 3.273, 8.189], [0.095, 1.511, 8.022], [7.466, 5.578, 11.513], [0.645, 7.244, 14.532], [10.299, 8.268, 8.141], [8.147, 8.065, 12.075], [6.562, 4.777, 5.665], [4.996, 9.21, 12.528], [3.077, 6.755, 15.296], [9.312, 9.463, 8.664], [9.449, 0.382, 7.924], [4.343, 6.039, 5.989], [8.344, 2.953, 5.187], [5.891, 2.628, 11.29], [5.636, 2.732, 9.699], [3.968, 9.243, 18.468], [0.892, 5.282, 6.86], [4.426, 1.811, 5.947], [4.299, 2.592, 7.37], [5.72, 2.302, 5.099], [7.268, 1.69, 23.502], [8.918, 5.33, 18.321], [2.015, 0.547, 23.921], [0.255, 7.92, 19.833], [3.767, 1.697, 23.502], [7.027, 1.037, 19.081], [8.939, 0.088, 18.54], [2.012, 5.8, 23.929], [0.265, 2.95, 21.923], [9.015, 8.24, 23.871], [7.522, 6.741, 17.945], [7.558, 8.816, 15.312], [3.667, 3.031, 19.808], [5.52, 0.547, 23.925], [5.7, 9.459, 20.302], [2.082, 4.414, 15.885], [0.503, 0.583, 17.829], [7.374, 2.897, 19.756], [0.043, 6.32, 17.158], [0.262, 5.476, 22.115], [3.763, 6.95, 23.499], [2.435, 0.149, 18.624], [9.016, 9.608, 22.393], [3.837, 4.944, 16.539], [7.223, 7.847, 19.797], [5.569, 3.677, 20.288], [6.964, 4.139, 15.725], [9.32, 1.701, 19.646], [9.013, 5.798, 23.932], [0.264, 1.693, 23.502], [5.516, 9.612, 22.396], [7.412, 3.885, 18.016], [5.515, 5.803, 23.929], [1.833, 9.463, 20.141], [5.77, 0.523, 16.708], [2.013, 4.152, 20.355], [7.268, 0.225, 22.104], [5.514, 2.989, 23.876], [9.016, 2.985, 23.885], [2.014, 9.614, 22.393], [2.012, 8.242, 23.865], [0.264, 8.202, 21.912], [7.266, 6.948, 23.501], [0.264, 0.229, 22.107], [9.015, 4.358, 22.41], [7.274, 2.948, 21.923], [5.511, 8.243, 23.871], [4.947, 3.28, 15.761], [3.766, 8.202, 21.913], [0.599, 9.351, 12.77], [0.364, 3.018, 19.813], [3.753, 4.034, 18.183], [10.042, 8.782, 17.99], [4.405, 1.38, 15.641], [1.906, 6.896, 19.788], [7.27, 8.197, 21.915], [3.764, 5.475, 22.116], [4.794, 8.568, 16.004], [3.768, 0.228, 22.109], [5.515, 4.363, 22.407], [2.017, 2.988, 23.877], [6.795, 4.886, 13.897], [8.976, 4.184, 20.213], [8.953, 9.357, 20.223], [0.263, 6.95, 23.499], [0.014, 3.972, 18.106], [3.744, 7.678, 19.759], [9.014, 0.542, 23.923], [6.958, 9.097, 18.127], [7.267, 5.474, 22.115], [2.012, 4.361, 22.406], [3.767, 2.95, 21.92], [10.116, 3.875, 13.694], [9.105, 6.752, 19.862], [5.52, 6.842, 19.94], [2.571, 1.17, 16.596], [1.525, 0.491, 13.344], [8.708, 2.382, 13.224], [0.32, 8.098, 16.286], [7.68, 2.419, 14.914], [8.524, 0.483, 16.632], [7.433, 0.154, 15.294], [6.501, 7.681, 16.528], [3.721, 6.767, 17.708], [5.61, 10.416, 18.677], [2.138, 8.753, 16.813], [5.759, 5.824, 16.143], [0.177, 4.323, 16.084], [4.236, 1.218, 18.933], [8.43, 0.303, 13.579], [9.302, 9.646, 12.152], [8.78, 4.887, 16.117], [1.935, 1.744, 19.707], [0.063, 2.351, 15.894], [0.71, 10.409, 15.21], [3.468, 0.356, 13.915]]}, "run_times": ["melt and quench of 2 cells with the learned potential PET-MAD, 64 runs (168 atoms): 2,033 to 5,583 s each on 4 vCPUs (AMD EPYC, Intel Xeon).", "r²SCAN relaxation, 127 runs (168 atoms): 109 to 1,089 s each on 16 vCPUs (AMD EPYC, Intel Xeon).", "HSE06 single point, 3 runs (168 atoms): 490 to 1,494 s each on 16 vCPUs (AMD EPYC, Intel Xeon)."]}